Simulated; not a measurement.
{"material": "amorphous SiO₂/largely crystalline HfO₂ with an oxide layer of 75% In and 25% La", "family": "dipole layers between amorphous silica and largely crystalline hafnia", "design": {"dopant": "La", "codopant": "In", "share": 75}, "added_cations_1e14_per_cm2": {"In": 5.44, "La": 1.81}, "method": "Learned potentials made this structure. NEP89 quenched the two films, and PET-MAD relaxed them, and then, with every mass set to 25 u, melted the middle of the stack at 5000 K, held it at 3200 K for 4.5 ps, cooled it to 1400 K in 9 ps and then to 100 K, and relaxed it. r²SCAN at 500 eV (PAW, Γ point, dipole correction) then relaxed it for up to 12 steps, towards 0.12 eV/Å. Atoms tagged 0 stayed where the potentials put them, and those tagged 2 moved as one body. The undoped stacks' and crystalline oxides' values were calculated beforehand in the DFT code, with the same PAW files. A threshold shift is the vacuum step of a blank, which is the same stack with a layer of HfO₂, less this stack's.", "check_against_measurements": "This method missed its check: for six elements, differences between mean shifts were 0.32 V off, where 0.25 was allowed and predicting no change gives 0.44. That supports a large change's direction, and not its size. The other quantities are unchecked. No measured shift was compared for In.", "limits": "There is no silicon channel, gate metal or fixed charge, and the layer was put at the interface by hand. The potentials have no explicit long-range electrostatics. PET-MAD's energies favour large dipoles more than r²SCAN's do, so it probably exaggerates differences between layers. The slab's free faces can set its gap. The melt's height is fixed by an assumed volume for each oxide, which the added thickness mostly repeats.", "note": "This is one small glass. Its step scatters from glass to glass by 0.6 to 1.2 V, depending on the layer, so only the mean of many is a prediction. A state's shares are as the DFT code divides it among the atoms, and another division would give other shares.", "zero_of_the_shifts": "The blank only adds HfO₂ to HfO₂, which should shift nothing, yet its vacuum step lies 0.26 ± 0.05 V from that of the stack with no layer, for an unknown cause. So the zero of these shifts is unsure by about that much, and those from the blank were mostly more negative than the measured ones. This layer's mean shift is negative from the blank and positive from the stack with no layer, so the calculation doesn't show which way it moves a threshold.", "threshold_shift_of_all_cells_V": {"mean": -0.252, "standard_error": 0.069, "cells": 127, "mean_from_the_stack_with_no_layer": 0.016}, "r2SCAN": {"vacuum_step_hafnia_less_silica_eV": -2.146, "slab_gap_eV": 3.224, "highest_filled_state_shares": {"O": 0.95, "Si": 0.04, "Hf": 0.0, "In": 0.01, "La": 0.0}, "lowest_empty_state_shares": {"O": 0.55, "Si": 0.03, "Hf": 0.06, "In": 0.33, "La": 0.02}, "threshold_shift_V": 0.143, "largest_force_left_eV_per_angstrom": 0.103, "dopants": {"In": {"effective_coordination_number": 4.98, "oxygen_bond_angstrom": 2.143, "share_of_its_oxygens_on_Si": 0.5, "share_of_its_oxygens_on_Hf": 0.5}, "La": {"effective_coordination_number": 5.94, "oxygen_bond_angstrom": 2.468, "share_of_its_oxygens_on_Si": 0.58, "share_of_its_oxygens_on_Hf": 0.33}}, "Si_O_Si_bridges": 41, "oxygens_on_one_Si": 14, "O_O_bonds": 0}, "structure_from_the_learned_potentials": {"cell_angstrom": [10.5, 10.5, 30.0], "elements": "O O Si O Si Si Si O O O O Si O O O O O O O Si O Si O Si O Si Si O O Si O Si O O O O O Si O O Si O Si Si O O Si O O O O Si Si O O O Si O Si O O O O O O O O Si O Si Si O Hf O O Hf O Hf O O Hf O Hf O O O O O Hf Hf O O Hf O O O O Hf O O Hf O O O O O O O Hf Hf O O O O Hf O Hf O Hf Hf O O Hf Hf Hf O O Hf O O Hf O Hf O O O O Hf O Hf O O O O In In O O In O In O La O O O O O O O In La In O", "tags": "01110001101101101001010101101101101111000100010111111011000110001001110122111111122221211221121121211211112212212122222112221121222221112211212111111111111111111111", "positions_angstrom": [[1.367, 3.552, 9.408], [1.567, 5.397, 11.474], [8.283, 6.195, 10.816], [3.524, 3.636, 10.647], [2.68, 0.043, 7.613], [1.785, 3.06, 7.912], [7.221, 2.867, 6.297], [3.292, 0.944, 15.953], [9.033, 9.599, 11.426], [1.906, 1.447, 7.845], [2.393, 1.205, 13.57], [4.216, 6.973, 12.056], [5.672, 4.278, 9.0], [8.423, 9.178, 16.997], [3.037, 6.997, 13.18], [3.459, 10.0, 8.959], [0.801, 0.184, 11.989], [0.466, 3.497, 6.987], [2.461, 7.602, 8.939], [0.984, 1.602, 12.777], [6.526, 1.433, 5.896], [2.815, 3.99, 16.293], [8.234, 2.994, 7.649], [7.553, 9.196, 10.863], [9.153, 5.465, 6.919], [4.978, 4.396, 10.57], [9.223, 2.625, 14.812], [6.089, 9.77, 7.13], [7.454, 7.596, 10.832], [3.394, 1.943, 14.667], [8.081, 5.749, 9.238], [0.118, 9.402, 11.25], [1.283, 2.858, 11.863], [5.876, 3.805, 6.51], [4.98, 9.158, 14.187], [8.032, 5.281, 12.082], [4.506, 5.948, 10.829], [1.957, 3.924, 10.852], [10.291, 7.312, 8.232], [7.688, 7.738, 7.707], [4.943, 3.433, 7.82], [7.597, 2.841, 14.341], [8.811, 6.591, 8.04], [9.366, 3.856, 6.767], [3.839, 0.305, 6.465], [3.858, 8.348, 11.142], [5.399, 0.698, 6.862], [5.478, 6.758, 13.104], [10.181, 1.929, 13.678], [9.874, 6.554, 10.9], [0.823, 8.153, 12.103], [10.111, 5.696, 15.072], [0.493, 6.489, 12.048], [5.242, 8.067, 8.92], [5.792, 3.832, 11.816], [0.986, 5.862, 15.849], [3.756, 8.474, 9.491], [8.5, 3.417, 5.377], [6.584, 8.789, 8.297], [2.688, 3.425, 14.762], [10.414, 6.224, 13.538], [1.533, 9.385, 7.316], [3.312, 3.668, 7.61], [7.314, 9.8, 9.346], [4.953, 2.072, 14.183], [0.505, 9.265, 9.709], [5.182, 1.82, 8.052], [6.445, 9.439, 13.52], [7.561, 8.368, 13.973], [6.448, 1.691, 14.704], [1.046, 8.33, 8.495], [6.407, 9.667, 11.9], [8.521, 9.687, 23.088], [5.023, 0.622, 24.616], [5.279, 1.598, 20.664], [1.785, 6.958, 17.315], [10.257, 3.364, 19.645], [6.511, 3.137, 20.371], [4.295, 3.346, 16.677], [6.8, 8.362, 19.676], [10.084, 1.585, 20.538], [10.268, 5.555, 22.807], [1.516, 4.436, 23.092], [3.271, 0.299, 22.804], [3.269, 5.546, 22.798], [1.598, 1.862, 20.602], [10.271, 0.304, 22.796], [7.996, 1.712, 20.457], [1.912, 3.477, 19.204], [6.77, 7.022, 24.189], [1.518, 0.621, 24.617], [6.387, 0.205, 18.554], [4.771, 8.466, 19.029], [1.516, 3.063, 24.566], [3.563, 4.74, 19.159], [6.102, 3.284, 18.43], [5.015, 3.064, 24.57], [10.251, 5.402, 20.265], [3.268, 3.02, 22.61], [4.856, 7.054, 20.602], [6.823, 10.422, 20.473], [8.518, 5.874, 24.623], [9.002, 6.657, 15.819], [1.499, 9.828, 20.914], [1.094, 7.028, 20.747], [5.527, 7.533, 17.304], [10.269, 8.277, 22.61], [6.769, 8.276, 22.606], [6.798, 6.422, 20.682], [10.27, 7.025, 24.195], [5.02, 5.873, 24.612], [5.43, 4.684, 21.03], [10.271, 3.028, 22.609], [8.269, 4.75, 20.966], [3.271, 7.019, 24.185], [3.27, 8.272, 22.601], [10.271, 1.771, 24.19], [6.771, 0.303, 22.799], [6.771, 1.769, 24.194], [3.312, 0.673, 20.452], [8.767, 9.76, 20.958], [8.521, 0.621, 24.616], [1.52, 9.686, 23.088], [3.27, 1.769, 24.194], [0.017, 8.62, 20.19], [4.914, 9.695, 20.938], [8.519, 8.316, 24.562], [3.013, 6.157, 20.495], [5.019, 8.314, 24.56], [8.522, 3.063, 24.564], [5.019, 4.431, 23.091], [6.771, 5.55, 22.8], [8.52, 4.438, 23.094], [0.505, 9.531, 15.236], [6.794, 5.768, 18.766], [3.272, 1.977, 18.891], [1.522, 8.315, 24.561], [5.021, 9.685, 23.088], [9.357, 1.671, 16.104], [5.263, 4.962, 17.512], [1.522, 5.874, 24.618], [0.942, 5.504, 18.645], [6.765, 3.024, 22.613], [0.686, 8.489, 18.239], [9.174, 8.663, 15.122], [4.855, 1.523, 17.636], [1.626, 4.605, 21.015], [5.909, 5.392, 15.541], [6.517, 4.927, 13.405], [3.326, 5.53, 16.638], [7.726, 7.453, 17.844], [9.647, 4.156, 15.026], [2.443, 9.096, 13.9], [1.672, 3.301, 17.19], [7.036, 0.373, 14.03], [3.118, 7.339, 18.85], [6.469, 1.451, 16.297], [2.891, 8.133, 16.012], [9.068, 7.039, 19.77], [3.545, 10.054, 18.722], [8.166, 0.683, 17.463], [1.324, 0.082, 17.2], [4.783, 7.24, 15.217], [10.01, 0.582, 18.799]]}, "structure_after_r2SCAN": {"cell_angstrom": [10.5, 10.5, 30.0], "elements": "O O Si O Si Si Si O O O O Si O O O O O O O Si O Si O Si O Si Si O O Si O Si O O O O O Si O O Si O Si Si O O Si O O O O Si Si O O O Si O Si O O O O O O O O Si O Si Si O Hf O O Hf O Hf O O Hf O Hf O O O O O Hf Hf O O Hf O O O O Hf O O Hf O O O O O O O Hf Hf O O O O Hf O Hf O Hf Hf O O Hf Hf Hf O O Hf O O Hf O Hf O O O O Hf O Hf O O O O In In O O In O In O La O O O O O O O In La In O", "tags": "01110001101101101001010101101101101111000100010111111011000110001001110122111111122221211221121121211211112212212122222112221121222221112211212111111111111111111111", "positions_angstrom": [[1.367, 3.552, 9.408], [1.693, 5.5, 11.373], [8.398, 6.222, 10.774], [3.583, 3.65, 10.629], [2.68, 0.043, 7.613], [1.785, 3.06, 7.912], [7.221, 2.867, 6.297], [3.637, 1.069, 15.676], [9.11, 9.659, 11.441], [1.906, 1.447, 7.845], [2.697, 1.282, 13.307], [4.381, 6.99, 11.991], [5.672, 4.278, 9.0], [8.73, 9.364, 16.66], [3.3, 7.004, 13.219], [3.459, 10.0, 8.959], [0.935, 0.266, 11.897], [0.466, 3.497, 6.987], [2.461, 7.602, 8.939], [1.195, 1.665, 12.697], [6.526, 1.433, 5.896], [3.299, 4.108, 15.923], [8.234, 2.994, 7.649], [7.644, 9.22, 10.838], [9.153, 5.465, 6.919], [5.028, 4.421, 10.546], [9.506, 2.756, 14.74], [6.089, 9.77, 7.13], [7.577, 7.622, 10.812], [3.768, 2.0, 14.35], [8.081, 5.749, 9.238], [0.194, 9.476, 11.241], [1.336, 2.984, 11.847], [5.876, 3.805, 6.51], [5.222, 9.212, 14.164], [8.243, 5.271, 12.017], [4.54, 5.976, 10.751], [2.026, 3.992, 10.803], [10.291, 7.312, 8.232], [7.688, 7.738, 7.707], [4.943, 3.433, 7.82], [7.934, 2.853, 14.12], [8.811, 6.591, 8.04], [9.366, 3.856, 6.767], [3.839, 0.305, 6.465], [3.888, 8.369, 11.14], [5.399, 0.698, 6.862], [5.715, 6.828, 12.916], [10.493, 1.964, 13.713], [9.978, 6.637, 10.789], [0.951, 8.223, 12.036], [10.344, 5.832, 14.941], [0.597, 6.571, 11.925], [5.242, 8.067, 8.92], [5.891, 3.921, 11.775], [1.261, 6.034, 15.61], [3.756, 8.474, 9.491], [8.5, 3.417, 5.377], [6.584, 8.789, 8.297], [3.168, 3.528, 14.402], [10.512, 6.333, 13.398], [1.533, 9.385, 7.316], [3.312, 3.668, 7.61], [7.314, 9.8, 9.346], [5.33, 2.012, 13.872], [0.505, 9.265, 9.709], [5.182, 1.82, 8.052], [6.665, 9.426, 13.452], [7.763, 8.312, 13.846], [6.816, 1.686, 14.457], [1.046, 8.33, 8.495], [6.482, 9.674, 11.852], [9.026, 9.744, 22.732], [5.528, 0.679, 24.259], [5.837, 1.665, 20.404], [2.145, 6.995, 17.109], [10.752, 3.367, 19.349], [7.045, 3.242, 20.016], [4.752, 3.474, 16.358], [7.302, 8.456, 19.274], [10.598, 1.542, 20.19], [10.773, 5.612, 22.45], [2.021, 4.493, 22.736], [3.776, 0.356, 22.447], [3.774, 5.603, 22.441], [2.075, 1.896, 20.246], [10.776, 0.361, 22.439], [8.464, 1.724, 19.791], [2.343, 3.566, 18.859], [7.276, 7.079, 23.832], [2.024, 0.678, 24.26], [6.639, 0.175, 18.235], [5.198, 8.628, 18.717], [2.021, 3.12, 24.21], [3.996, 4.96, 18.72], [6.546, 3.388, 18.114], [5.52, 3.121, 24.214], [10.718, 5.414, 20.013], [3.773, 3.077, 22.254], [5.389, 7.154, 20.217], [7.284, 10.492, 20.118], [9.023, 5.932, 24.266], [9.282, 6.838, 15.681], [1.917, 9.877, 20.608], [1.6, 7.052, 20.44], [5.818, 7.584, 17.011], [10.774, 8.335, 22.253], [7.274, 8.333, 22.249], [7.366, 6.547, 20.306], [10.775, 7.082, 23.838], [5.525, 5.93, 24.255], [5.879, 4.738, 20.671], [10.776, 3.085, 22.252], [8.722, 4.685, 20.61], [3.776, 7.076, 23.828], [3.775, 8.329, 22.245], [10.776, 1.828, 23.834], [7.276, 0.36, 22.442], [7.276, 1.826, 23.837], [3.85, 0.854, 20.163], [9.248, 9.891, 20.641], [9.026, 0.678, 24.26], [2.025, 9.743, 22.731], [3.775, 1.826, 23.838], [0.45, 8.632, 19.944], [5.376, 9.77, 20.6], [9.024, 8.373, 24.205], [3.54, 6.276, 20.195], [5.524, 8.371, 24.203], [9.027, 3.12, 24.207], [5.524, 4.488, 22.735], [7.276, 5.608, 22.444], [9.025, 4.495, 22.737], [0.77, 9.7, 14.863], [7.329, 5.877, 18.4], [3.879, 2.253, 18.714], [2.027, 8.372, 24.204], [5.526, 9.742, 22.731], [9.648, 1.93, 16.097], [5.679, 5.049, 17.302], [2.027, 5.931, 24.261], [1.28, 5.533, 18.346], [7.27, 3.081, 22.256], [0.964, 8.426, 17.968], [9.457, 8.847, 14.785], [5.186, 1.576, 17.293], [2.159, 4.657, 20.665], [6.315, 5.5, 15.332], [6.744, 4.972, 13.322], [3.732, 5.687, 16.191], [7.975, 7.566, 17.284], [9.861, 4.305, 14.914], [2.712, 9.208, 13.653], [2.164, 3.46, 16.848], [7.419, 0.326, 13.874], [3.507, 7.545, 18.61], [6.817, 1.498, 16.045], [3.041, 8.388, 15.887], [9.481, 7.068, 19.898], [3.944, 10.253, 18.42], [8.5, 0.811, 17.317], [1.739, -0.039, 16.917], [4.939, 7.227, 15.002], [10.568, 0.522, 18.512]]}, "run_times": ["melt and quench of 2 cells with the learned potential PET-MAD, 64 runs (164 atoms): 2,007 to 5,425 s each on 4 vCPUs (AMD EPYC, Intel Xeon).", "r²SCAN relaxation, 127 runs (164 atoms): 134 to 1,088 s each on 16 vCPUs (AMD EPYC, Intel Xeon).", "HSE06 single point, 4 runs (164 atoms): 428 to 749 s each on 16 vCPUs (AMD EPYC)."]}